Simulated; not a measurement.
{"formula": "CoNi2Pt3", "space_group": "Cmmm", "property": "electric field gradients and quadrupole couplings", "method": {"name": "r²SCAN", "program": "our DFT code", "known_error": "These runs use our DFT code's usual PAW data, as the ground state did."}, "notes": ["The gradients are for atoms at rest. Vzz is the tensor's principal value of largest size. A coupling is the size of eQVzz/h, for the isotope's tabulated quadrupole moment Q (Stone, IAEA, INDC(NDS)-0833, 2021). A site's number counts its element's sites in the structure's order.", "Spin–orbit coupling is left out, which can move the gradients at and beside Pt. In our tests it moved some heavy elements' by next to nothing, and Bi's in Bi₂Se₃ by over half.", "The gradients are those of the magnetic state, whose order, uneven filling of the orbitals or slight distortion can give a site a gradient or an asymmetry that the structure's symmetry forbids. Where it makes a site's atoms differ, the largest is given. An NQR line leaves out the hyperfine field of that order, which would split it.", "The remaining notes are on the crystal's structure and ground state.", "r²SCAN puts the magnetic metals Cr, Fe and Co too low in energy beside many of their compounds, so one that has been made can seem unstable, most of all where that element is among its competing phases.", "r²SCAN can give a metal moments that are too large, or that the real one lacks, and can choose the wrong order."], "caution": "Some of these results are doubtful; see the notes after them.", "values": {"sites": {"Co": {"Vzz_1e21_V_per_m2": -5.06, "asymmetry": 0.15, "isotope": "59Co", "quadrupole_coupling_size_MHz": 51.3, "highest_NQR_line_MHz": 11.0}, "Ni1": {"Vzz_1e21_V_per_m2": -0.86, "asymmetry": 0.79, "isotope": "61Ni", "quadrupole_coupling_size_MHz": 3.38, "highest_NQR_line_MHz": 1.86}, "Ni2": {"Vzz_1e21_V_per_m2": -2.18, "asymmetry": 0.32, "isotope": "61Ni", "quadrupole_coupling_size_MHz": 8.54, "highest_NQR_line_MHz": 4.34}, "Ni3": {"Vzz_1e21_V_per_m2": 1.31, "asymmetry": 0.59, "isotope": "61Ni", "quadrupole_coupling_size_MHz": 5.14, "highest_NQR_line_MHz": 2.72}, "Pt1": {"Vzz_1e21_V_per_m2": 8.16, "asymmetry": 0.02, "Vzz_axis": "along c"}, "Pt2": {"Vzz_1e21_V_per_m2": 7.48, "asymmetry": 0.03, "Vzz_axis": "along c"}}}, "structure": {"cell": {"a": 3.808, "b": 11.447, "c": 7.262}, "sites": [["Co", "4i", 0, 0.3296, 0], ["Ni", "2a", 0, 0, 0], ["Ni", "2d", 0, 0, 0.5], ["Ni", "4j", 0, 0.3316, 0.5], ["Pt", "4l", 0, 0.5, 0.2496], ["Pt", "8n", 0, 0.1662, 0.2501]], "relaxed_in": "r²SCAN", "starting_structure": "a calculated one from the Alexandria database"}, "ground_state": {"method": "r²SCAN", "program": "our DFT code", "energy_above_hull_meV_per_atom": 5, "magnetic_order": "ferromagnetic"}, "notes_on_the_results": {"notes": ["By Löwdin's projections in our DFT code, Pt1's d orbitals hold 9.03 electrons, and dxy + dx²−y² − (dxz + dyz)/2 − dz² is −0.09, with z along the axis of Vzz; Pt2's d orbitals hold 9.02 electrons, and dxy + dx²−y² − (dxz + dyz)/2 − dz² is −0.08, with z along the axis of Vzz. These counts move charge from anions to cations, so they compare only between sites with like neighbours, and to about 0.03 electron. A positive imbalance makes Vzz more positive, but uneven p orbitals, which aren't counted, often outweigh it.", "The gradient at Pt1 and Pt2 is what is left of large parts that cancel.", "The gradient at Ni1, Ni2 and Ni3 is less sure than the known error says. In our repeats of gradients over 0.3 × 10²¹ V/m² that passed our other checks, our DFT code's and VASP's sizes differed by over a quarter at 17 of 48 sites of Ni, against 4% of the sites of most other elements.", "At Co, Ni1, Ni2 and Ni3, a coarser mesh of k-points may change the gradient by up to a quarter, or by 0.04 × 10²¹ V/m² where it is small.", "We haven't compared a gradient at Pt1 and Pt2 with measurement, so the known error doesn't cover it."]}, "run_times": {"this_property": ["Our DFT code, r²SCAN single point with electric field gradients (12 atoms, 1,152 k-points, spin-polarised): 2.5 min on 16 vCPUs (Intel Xeon).", "Our DFT code, r²SCAN single point with electric field gradients on a coarser k-mesh as a check (12 atoms, 540 k-points, spin-polarised): 3.9 min on 4 vCPUs (Intel Xeon).", "Our DFT code, r²SCAN single point (12 atoms, 540 k-points, spin-polarised): 1.9 min on 16 vCPUs (AMD EPYC).", "Together these used 87 vCPU-minutes."]}}